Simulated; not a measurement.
{"formula": "Hf4ZnInC2", "space_group": "P-6m2", "property": "orbital make-up of the electronic states", "method": {"name": "r²SCAN, with Löwdin's projections of the states", "program": "our DFT code", "known_error": "In our tests on 61 crystals, our DFT code and VASP agreed within 0.05 eV on a centre and 1 point on a share nine times in ten, but another choice of orbitals often changes a share by 10 to 60% of itself, and typically moves a centre by 0.1 eV, or by 0.3 for an early metal's d and 0.7 for a metal's p."}, "notes": ["Our DFT code projects the states on free atoms' orbitals, made orthogonal by Löwdin's method, and our own script averages over energy, so counts and shares are approximate.", "A shell's centre is the mean energy of the middle 80% of its filled states, over all its element's atoms, and its marks are the means around their 10% and 90% points. Its count includes its share of the bonds, so a formally empty shell has one too.", "In our tests against measurement (in arXiv:1505.05245 and arXiv:2007.11150), r²SCAN put the d states of Zn and Cd 1.6 to 3.2 eV too high.", "Energies are from the Fermi level, and states are counted down to −17 eV. A shell may have gaps between its marks, so its centre is a mean and needn't be a level. Weight in a distant band can pull a mark far out, and the centre too.", "Densities of states are of both spins, and are converged to about 5%, except beside narrow peaks and in dips. Those at the Fermi level are averaged over about 0.1 eV, so beside a steep edge they take in its tail.", "The rest of the states lies in shells that aren't named, such as most elements' outer s, or in no orbital, as between the atoms. Most metals' empty p shells aren't projected on, so their neighbours' counts and shares take in part of that weight.", "These states are calculated without spin–orbit coupling, which would split Hf 5d and In 5p."], "values": {"filled_shells": {"Hf 5d": {"electrons_per_atom": 3.0, "centre_eV": -2.6, "lower_mark_eV": null, "upper_mark_eV": -0.4}, "Zn 3d": {"electrons_per_atom": 9.9, "centre_eV": -6.8, "lower_mark_eV": -7.0, "upper_mark_eV": -6.7}, "In 5s": {"electrons_per_atom": 1.1, "centre_eV": -5.43, "lower_mark_eV": -8.2, "upper_mark_eV": -2.2}, "In 5p": {"electrons_per_atom": 2.3, "centre_eV": -2.59, "lower_mark_eV": null, "upper_mark_eV": -0.8}, "C 2p": {"electrons_per_atom": 3.3, "centre_eV": -3.5, "lower_mark_eV": -5.2, "upper_mark_eV": -2.2}}, "states_at_the_fermi_level_per_eV_per_atom": 0.41, "mean_states_per_eV_per_atom_in_ranges_from_the_fermi_level": {"−1.5 to 0 eV": 0.59, "−0.3 to 0 eV": 0.57, "0 to 0.3 eV": 0.39, "0 to 1.5 eV": 0.32}, "shares_at_the_fermi_level_percent": {"Hf 5d": 74, "In 5p": 5, "C 2p": 5, "In 5s": 1, "the rest": 14}, "states_at_the_fermi_level_per_eV_per_atom_of_its_element": {"Hf 5d": 0.61, "Zn 3d": 0.016, "In 5s": 0.028, "In 5p": 0.17, "C 2p": 0.086}}, "structure": {"cell": {"a": 3.286, "c": 14.504}, "sites": [["Hf", "2g", 0, 0, 0.3286], ["Hf", "2h", "1/3", "2/3", 0.1575], ["Zn", "1a", 0, 0, 0], ["In", "1d", "1/3", "2/3", 0.5], ["C", "2i", "2/3", "1/3", 0.2442]], "relaxed_in": "r²SCAN", "starting_structure": "a calculated one from the Open Quantum Materials Database"}, "ground_state": {"method": "r²SCAN", "program": "our DFT code", "energy_above_hull_meV_per_atom": 59, "magnetic_order": "none"}, "notes_on_the_results": {"notes": ["Part of Hf 5d lies far down, among the s bands, which pull its lower mark down to −7.7 eV, so that isn't given as a value.", "Part of In 5p lies far down, among the s bands, which pull its lower mark down to −6.8 eV, so that isn't given as a value.", "Within 1.5 eV of the Fermi level the density of states, per eV and atom and averaged over about 0.1 eV, is highest (0.87) at −0.90 eV. It stays above half of that from −1.68 to −0.63 eV, which reaches beyond those 1.5 eV. Within 1.5 eV of the Fermi level it is lowest (0.24) at +0.45 eV."]}, "run_times": {"this_property": ["Our DFT code, r²SCAN single point with density of states (8 atoms, 432 k-points, 2,645-point k-mesh for the density of states): 75 s on 4 vCPUs (AMD EPYC)."]}}